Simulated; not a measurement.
{"formula": "C6H8Cl2N2Pd", "space_group": "P2/c", "property": "orbital make-up of the electronic states", "method": {"name": "r²SCAN+rVV10, with Löwdin's projections of the states", "program": "our DFT code", "known_error": "In our tests on 61 crystals, our DFT code and VASP agreed within 0.05 eV on a centre and 1 point on a share nine times in ten, but another choice of orbitals often changes a share by 10 to 60% of itself, and typically moves a centre by 0.1 eV, or by 0.3 for an early metal's d and 0.7 for a metal's p."}, "notes": ["Our DFT code projects the states on free atoms' orbitals, made orthogonal by Löwdin's method, and our own script averages over energy, so counts and shares are approximate.", "A shell's centre is the mean energy of the middle 80% of its filled states, over all its element's atoms, and its marks are the means around their 10% and 90% points. Its count includes its share of the bonds, so a formally empty shell has one too.", "Energies are from the valence-band top, and states are counted down to −12 eV. A shell may have gaps between its marks, so its centre is a mean and needn't be a level. Weight in a distant band can pull a mark far out, and the centre too.", "The shares of the highest filled and the lowest empty state are means over any states that are degenerate with them. Those within 0.3 eV can differ, since a flatter band nearby can outweigh that state.", "The rest of the states lies in shells that aren't named, such as most elements' outer s, or in no orbital, as between the atoms. Most metals' empty p shells aren't projected on, so their neighbours' counts and shares take in part of that weight."], "caution": "Some of these results are doubtful; see the notes after them.", "structure": {"cell": {"a": 6.931, "b": 10.367, "c": 6.566, "beta": 116.03}, "sites": [["N", "4g", 0.215, 0.1457, 0.313], ["H", "4g", 0.1943, 0.4081, 0.8129], ["H", "4g", 0.2763, 0.1376, 0.1965], ["H", "4g", 0.34, 0.1366, 0.4712], ["H", "4g", 0.3947, 0.3833, 0.3791], ["Pd", "2e", 0, 0.0002, 0.25], ["C", "4g", 0.1098, 0.2697, 0.2854], ["C", "4g", 0.1106, 0.5006, 0.2867], ["C", "4g", 0.2221, 0.3851, 0.3231], ["Cl", "4g", 0.2707, 0.1528, 0.8419]], "relaxed_in": "r²SCAN+rVV10", "starting_structure": "a measured one from the Crystallography Open Database"}, "values": {"filled_shells": {"N 2p": {"electrons_per_atom": 4.0, "centre_eV": -7.18, "lower_mark_eV": -9.6, "upper_mark_eV": -3.2}, "H 1s": {"electrons_per_atom": 0.6, "centre_eV": -7.02, "lower_mark_eV": -10.0, "upper_mark_eV": -3.7}, "Pd 4d": {"electrons_per_atom": 8.7, "centre_eV": -2.36, "lower_mark_eV": -5.4, "upper_mark_eV": -1.0}, "C 2p": {"electrons_per_atom": 2.8, "centre_eV": -5.39, "lower_mark_eV": -10.2, "upper_mark_eV": -1.6}, "Cl 3p": {"electrons_per_atom": 5.5, "centre_eV": -2.84, "lower_mark_eV": -4.3, "upper_mark_eV": -1.3}}, "shares_within_0.3_eV_of_the_valence_band_top_percent": {"Pd 4d": 77, "N 2p": 7, "Cl 3p": 7, "the rest": 8}, "shares_within_0.3_eV_of_the_conduction_band_bottom_percent": {"Pd 4d": 47, "N 2p": 21, "Cl 3p": 19, "C 2p": 2, "H 1s": 1, "the rest": 11}, "shares_of_the_highest_filled_state_percent": {"Pd 4d": 76, "N 2p": 9, "Cl 3p": 8, "C 2p": 1, "the rest": 7}, "shares_of_the_lowest_empty_state_percent": {"Pd 4d": 48, "N 2p": 20, "Cl 3p": 17, "C 2p": 2, "H 1s": 1, "the rest": 13}}, "ground_state": {"method": "r²SCAN+rVV10", "program": "our DFT code", "energy_above_hull_meV_per_atom": 206, "magnetic_order": "none"}, "notes_on_the_results": {"notes": ["What a shell has below the lowest energy that is counted, as in the 2s bands of N, O and F, is left out, so its count can be short. That limit may run through a band here, so the marks and centres of H 1s and C 2p may depend on it.", "The remaining notes are on the crystal's structure and ground state.", "In our tests on crystals of molecules, so narrow a gap in r²SCAN+rVV10 was typically 25 to 40% narrower than HSE06's."]}, "run_times": {"this_property": ["Our DFT code, r²SCAN+rVV10 single point with density of states (38 atoms, 60 k-points, 540-point k-mesh for the density of states): 59 s on 16 vCPUs (AMD EPYC)."]}}